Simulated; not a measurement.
{"material": "amorphous Hf₇₉Mg₁₆La₅ oxide", "nominal_atomic_percent": {"Hf": 28.06, "La": 1.78, "Mg": 5.68, "O": 64.48}, "how_its_cells_were_made": "The learned potential PET-MAD-S 1.6 cooled 6 melts of about 100 atoms (starting temperature 4200 to 4500 K) at 93 to 280 K/ps, with its pressure corrected to DFT's, to 45% of their starting temperature, and then to 300 K in a few ps. VASP, in r²SCAN+rVV10 without spin, then relaxed each glass's atoms and volume at 0 K. Springs kept the hot anions from pairing. So fast a quench leaves more disorder than a real glass has, and the composition may really crystallise or unmix.", "cell": "Number 2 of 6. One cell's values scatter about the glass's.", "atoms_in_the_cell": {"Hf": 28, "La": 2, "Mg": 5, "O": 64}, "structure": {"method": "A learned potential's quench, last relaxed in r²SCAN+rVV10 by our DFT code.", "cubic_cell_side_angstrom": 10.602, "positions_angstrom": {"Hf": [[6.67, 9.97, 2.74], [3.86, 4.14, 1.33], [6.94, 2.71, 3.6], [8.3, 4.52, 1.38], [3.97, 3.69, 4.65], [3.42, 8.58, 8.35], [0.26, 8.21, 7.77], [0.57, 5.82, 2.1], [3.8, 7.64, 2.91], [9.38, 3.43, 8.8], [8.2, 6.17, 8.43], [1.81, 6.38, 5.31], [7.2, 6.63, 3.26], [10.56, 0.13, 2.87], [1.38, 3.21, 7.29], [8.75, 8.52, 5.51], [0.93, 2.6, 0.75], [4.2, 5.55, 7.51], [1.53, 9.17, 0.4], [2.27, 0.38, 5.94], [9.24, 1.17, 5.93], [9.05, 4.72, 5.34], [1.62, 5.83, 9.52], [6.26, 3.51, 8.88], [5.45, 1.56, 6.61], [5.56, 6.66, 10.49], [9.31, 0.36, 8.96], [5.02, 8.66, 5.5]], "La": [[3.44, 0.85, 2.59], [8.86, 8.39, 0.76]], "Mg": [[4.83, 9.61, 0.33], [3.49, 1.41, 9.33], [0.93, 3.16, 4.12], [6.91, 8.9, 8.35], [7.37, 1.14, 0.45]], "O": [[3.04, 2.39, 0.44], [6.79, 5.86, 1.4], [2.04, 4.06, 5.58], [5.09, 3.42, 2.84], [0.73, 1.77, 5.62], [2.67, 4.44, 8.28], [7.46, 7.34, 9.81], [9.69, 10.0, 7.1], [10.02, 1.88, 7.69], [3.06, 8.0, 4.88], [7.91, 4.3, 7.49], [10.09, 1.72, 10.27], [1.73, 8.01, 9.27], [5.32, 1.63, 8.65], [5.25, 4.18, 10.47], [4.33, 10.26, 6.62], [6.88, 9.05, 6.16], [3.18, 10.1, 9.77], [5.47, 7.11, 4.05], [10.41, 9.46, 9.69], [4.96, 3.63, 7.32], [10.28, 6.39, 8.79], [9.19, 6.4, 2.14], [1.84, 9.43, 7.16], [8.77, 2.77, 4.79], [8.64, 7.88, 7.53], [4.23, 6.18, 1.52], [7.93, 8.49, 3.54], [3.73, 1.69, 5.12], [1.73, 10.58, 3.98], [3.23, 8.99, 1.53], [4.77, 9.57, 3.63], [8.13, 6.51, 5.22], [8.3, 4.74, 9.98], [7.78, 4.65, 3.52], [2.45, 1.57, 7.66], [0.08, 5.09, 4.21], [2.1, 6.7, 7.29], [9.48, 10.3, 4.56], [6.06, 8.33, 1.48], [5.64, 0.48, 1.33], [7.4, 1.2, 6.78], [2.14, 6.44, 3.22], [8.46, 10.55, 1.82], [7.57, 2.71, 1.65], [1.98, 4.77, 0.75], [7.71, 10.14, 9.7], [2.64, 3.4, 3.04], [10.29, 4.34, 6.9], [7.81, 2.23, 9.37], [0.21, 8.99, 1.98], [10.26, 4.16, 1.36], [5.24, 8.52, 9.42], [0.08, 7.59, 5.77], [0.66, 3.79, 9.38], [0.21, 2.1, 2.64], [4.69, 7.54, 7.1], [1.38, 0.5, 1.16], [6.68, 0.82, 4.09], [0.84, 7.05, 0.59], [3.92, 5.52, 5.48], [6.05, 5.7, 8.57], [3.67, 6.52, 9.42], [5.87, 3.13, 5.23]]}}, "density": {"method": "The volume that VASP's r²SCAN+rVV10 gave after the learned potential's quench.", "known_error": "It was 4% from the measured density (root mean square) in 45 oxide glasses and dense films.", "g_per_cm3": 8.95}, "thermal_conductivity": {"method": "Calculated by the harmonic theory of Allen and Feldman, in r²SCAN+rVV10 without spin, by our plane-wave PAW DFT code. That relaxed the cell's atoms again at its volume, to 0.003 eV/Å, and found its force constants by perturbation theory, at 500 eV and Γ. They were interpolated to 4×4×4 wavevectors, with the long-ranged forces of the Born charges. A mode's diffusivity sums its couplings to the others by the heat flux, and we gave that sum's delta function a Gaussian's standard deviation of 1.1 meV, which is four spacings of the lower half of the modes. The modes have Bose–Einstein statistics, and the structure is frozen at every temperature. Anharmonicity, the long free paths of sound waves, any electrons' heat and a film's interfaces are left out.", "known_error": "It usually reads low, and it failed its check on films. For about 55 bulk oxide glasses at room temperature, it gave a median 0.8 of the measured value, and 0.65 to 1.1 for eight in ten. About a quarter of those were measured as diffusivities, which we multiplied by our own heat capacities. For 19 oxide and nitride films the median was 0.8 too, but that range was 0.5 to 1.6, and it predicted the changes between one laboratory's films no better than assuming none. In–Zn and In–Ga–Zn oxides read 0.45 to 0.75, and no oxide of Hf or Zr could be checked. Other temperatures are nearly unchecked, and the cold values can be much lower still, as Si₃N₄'s was at 100 K.", "at_300_k_w_per_m_k": 0.883, "along_x_y_and_z_at_300_k_w_per_m_k": [0.894, 0.901, 0.854], "by_temperature_w_per_m_k": {"100 K": 0.419, "150 K": 0.589, "200 K": 0.719, "250 K": 0.815, "300 K": 0.883, "400 K": 0.969, "500 K": 1.02, "600 K": 1.04}}, "dielectric_response": {"method": "Perturbation theory in r²SCAN+rVV10 by our DFT code, on a shifted 2×2×2 mesh, with the ions' part from the harmonic modes at Γ. One soft mode can dominate that part in a cell.", "known_error": "These weren't themselves checked against measurements. In 356 oxide cells both constants were a median 2% above those of a method in VASP, whose static constant erred by about 25% against measured oxides. That one was 1.6 to 1.8 times too high for five of nine films with much La or Zr, and only 0.4 to 0.6 of the four highest measured constants, those of Nb₂O₅, SrTa₂O₆, LaLuO₃ and a bismuth borate.", "electronic_dielectric_constant": 4.35, "static_dielectric_constant": 21.8, "mean_born_charges_e": {"Hf": 4.97, "La": 4.13, "Mg": 2.18, "O": -2.48}}, "notes_on_the_results": {"remarks": ["1 of the 6 melts showed Bragg peaks at first, and ended amorphous only when cooled again, faster."]}, "run_times": ["r²SCAN+rVV10 relaxation, perturbation theory with a field and Allen–Feldman sums in our DFT code (99 atoms): 705 s on 16 vCPUs (AMD EPYC)."]}